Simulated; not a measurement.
{"formula": "Sr2Cu2NpS5", "space_group": "C2/m", "property": "effective masses", "method": {"name": "r²SCAN without spin–orbit coupling or phonons, as the bare bands' conductivity masses, averaged over each edge's carriers at 300 K", "program": "The DFT code and BoltzTraP2 26.3.1", "known_error": "We have no test on magnets or on bands as narrow as its electrons', whose masses depend strongly on the functional, and whose real carriers often hop as small polarons."}, "notes": ["A carrier's mass is the harmonic mean over directions.", "The distance to the next band is the least at one k-point, among the states within 0.1 eV of the edge.", "The moments are held in their order, which a real crystal may have lost at 300 K. Another order, even of nearly the same energy, can halve or double a heavy mass.", "Values are capped at 50 mₑ. A heavier mass is only rough, and the interpolation's noise can make it far too light.", "In reality an actinide's 5f bands are much changed by spin–orbit coupling and by correlation, which are left out, so the figures for any edge that is made of them are only a rough guide.", "The remaining notes are on the crystal's structure and ground state.", "A partly filled 5f shell has several states in r²SCAN, and a calculation can end in one that is up to 0.1 eV per atom above the lowest, with another gap and another ranking of the magnetic orders.", "The ground state's moments on neptunium are the spins alone, without the orbital moments that spin–orbit coupling brings. The real moments on neptunium, and their order, may be quite different, or they may vanish.", "r²SCAN puts the filled 5f levels of neptunium too high and the empty ones too low, so the real gap may be much wider than r²SCAN's.", "r²SCAN can choose the wrong magnetic order, or give one to a crystal that really has none."], "caution": "Some of these results are doubtful; see the notes after them.", "structure": {"cell": {"a": 13.056, "b": 3.983, "c": 9.298, "beta": 116.16}, "sites": [["Sr", "4i", 0.172, 0, 0.6991], ["Cu", "4i", 0.4406, 0, 0.6993], ["Np", "2a", 0, 0, 0], ["S", "2d", 0, 0.5, 0.5], ["S", "4i", 0.1549, 0, 0.3072], ["S", "4i", 0.3848, 0, 0.0707]], "relaxed_in": "r²SCAN", "starting_structure": "a calculated one, made by putting other elements into a structure from the Materials Project or the Crystallography Open Database and relaxing it with the learned potential PET-OMat"}, "values": {"electron_mass_mₑ": 8.0, "electron_masses_by_direction_mₑ": {"along b": 4.5, "at 16° from the normal to the ab plane": 6.6, "at 16° from a": "over 50"}, "electron_density_of_states_mass_mₑ": 7.4, "effective_density_of_conduction_states_at_300_K_per_cm3": 5.1e+20, "distance_to_the_next_conduction_band_of_its_spin_eV": 0.03, "hole_mass_mₑ": 1.2, "hole_masses_by_direction_mₑ": {"along b": 0.53, "at 3° from a": 2.9, "at 3° from the normal to the ab plane": 4.9}, "hole_density_of_states_mass_mₑ": 1.6, "effective_density_of_valence_states_at_300_K_per_cm3": 5.2e+19, "distance_to_the_next_valence_band_of_its_spin_eV": 0.03}, "ground_state": {"method": "r²SCAN", "program": "dft", "energy_above_hull_meV_per_atom": 0, "magnetic_order": "antiferromagnetic", "kind_of_order_is_decided_in_this_method": false}, "notes_on_the_results": {"notes": ["Electrons: 4.52 mₑ along b, 6.58 at 16° from the normal to the ab plane and 430 at 16° from a, with a harmonic mean of 7.98. Their density-of-states mass, with all bands and valleys, is 7.44 mₑ. At the edge's own wavevector, the next band of its spin lies 0.13 eV higher. Among the states within 0.1 eV of the edge, that vertical distance falls to about 0.03 eV.", "The gap of these bands, 0.74 eV, is well under HSE06's, 1.64, so their edges may be other states than the real ones, or have other shapes.", "The magnetic cell is twice as large as the crystal's primitive cell. That folds the bands, so the next band can be the same one, brought from another wavevector.", "The remaining notes are on the crystal's structure and ground state.", "The magnetic order is undecided, since the lowest states are too close to rank with confidence.", "The gap depends on the order: in r²SCAN and on the same k-points, another state, with a net moment of 3.0 μB per formula unit, has a gap that is 0.08 eV narrower."]}, "run_times": {"this_property": ["r²SCAN single point with band energies, 5 runs (20 atoms, 120 k-points, spin-polarised): from 96 s (bands at 280 k-points) to 4.3 min (bands at 320 k-points) on 16 vCPUs, summing to 15 min.", "BoltzTraP2, band interpolation and Boltzmann transport (20 atoms, 16 bands, 535 irreducible k-points): 6 s on 4 vCPUs (Intel Xeon).", "Together these used 4.0 vCPU-hours."]}}